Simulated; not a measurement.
{"formula": "YSbSe3", "space_group": "P2_1/m", "property": "point defect", "of": {"defect": "Se vacancy", "site": ["Se", "2e", 0.4211, 0.25, 0.3424]}, "method": {"name": "HSE06 supercell at one k-point, with the atoms held where r²SCAN+rVV10 left them after a search in PBEsol, and corrected for its size", "program": "VASP 6.6.1, with our DFT code for the band gap and the permittivities, and pydefect 0.10.1 for the correction", "known_error": "Seven anion vacancies' levels were 0.5 eV from measured ones on average."}, "notes": ["Charges from +2 to −2 were calculated, in a supercell of 50 atoms whose images lie 10.9 Å apart. There, at one mean-value k-point, away from Γ, VASP relaxed 15 defect structures with PBEsol, and then, with r²SCAN+rVV10, the best at each charge that the defect held. A relaxation stops, often at its first step in the second functional, once it is predicted to gain under 4 meV more in the first or 8 meV in the second, and that gain is counted. One that runs out of steps may have up to 50 meV left. The size correction (after Kumagai and Oba) uses a static permittivity of 8 to 28 by axis. Of three sites it is on the one that is lowest at a charge of +2, by 0.47 and 0.74 eV in PBEsol. Its other charges were started only there, and on another site its levels may differ.", "The remaining notes are on the crystal's structure and ground state.", "Without spin–orbit coupling, a narrow gap in r²SCAN+rVV10 of a compound of Sb, Te, Hg or Tl can be too wide as well as too narrow."], "caution": "Some of these results are doubtful; see the notes after them.", "structure": {"cell": {"a": 7.237, "b": 4.044, "c": 9.69, "beta": 90.37}, "sites": [["Y", "2e", 0.0745, 0.25, 0.1839], ["Sb", "2e", 0.4128, 0.25, 0.7979], ["Se", "2e", 0.1, 0.25, 0.6569], ["Se", "2e", 0.4211, 0.25, 0.3424], ["Se", "2e", 0.7718, 0.25, 0.9921]], "relaxed_in": "r²SCAN+rVV10", "starting_structure": "a calculated one from the Alexandria database"}, "values": {"host_band_gap_eV": 1.33, "stable_charges": [2, 0, -1], "further_charges_may_be_stable": true, "transition_levels": [{"charges": "+2/0", "above_valence_band_eV": 0.74, "below_conduction_band_eV": 0.6}, {"charges": "0/-1", "above_valence_band_eV": 1.1, "below_conduction_band_eV": 0.23}]}, "ground_state": {"method": "r²SCAN+rVV10", "program": "our DFT code", "energy_above_hull_meV_per_atom": 30, "magnetic_order": "none"}, "notes_on_the_results": {"notes": ["VASP then ran HSE06 on five of the defect's structures and on the perfect cell, with the atoms held. Those are the states that were stable in r²SCAN or might become so, and the hybrid hasn't tested any other charge. The valence-band top is the perfect cell's highest level, moved by r²SCAN's step from its k-point to the true top, and the gap of 1.3 eV is HSE06's by our DFT code. These values leave out spin–orbit coupling, which narrows the ground state's gap by 0.05 eV.", "As the Fermi level rises through the gap, the defect's charge goes from +2 to 0, then −1. (+2/0) lies 0.74 eV above the valence-band top and 0.60 eV below the conduction-band bottom. It takes more than one electron at once, but there the charge +1 lies 0.02 eV higher, so near that a negative U isn't shown. (0/−1) lies 1.10 eV above the valence-band top and 0.23 eV below the conduction-band bottom.", "Counting from the valence-band top, the study from r²SCAN+rVV10's energies, in the same gap, has (+2/+1) at 0.53 eV; (+1/0) at 0.53 eV; (0/−1) at 1.03 eV.", "At a charge of +2, its 2 nearest Sb (at first 2.72 Å away) move about 0.3 Å outwards, and its nearest Y (at first 2.93 Å away) moves about 0.2 Å outwards. At a charge of 0, its 2 nearest Sb (at first 2.72 Å away) move about 0.2 Å inwards, and its nearest Y (at first 2.93 Å away) moves about 0.15 Å outwards. At a charge of −1, with one unpaired electron and 60% of the atoms' spin on two Sb, its 2 nearest Sb (at first 2.72 Å away) move about 0.25 Å inwards, and its nearest Y (at first 2.93 Å away) moves by under 0.05 Å on average.", "The study in r²SCAN has these doubts, which the hybrid hasn't tested. With the Fermi level at the conduction-band bottom, Sb on Se's site and a distant vacancy of Sb together cost 1.8 eV less, so there this vacancy may turn into such a pair."]}, "run_times": {"this_property": ["Our DFT code, r²SCAN single point, 2 runs (10 atoms): 13 s (36 k-points) and 20 s (140 k-points) on 4 vCPUs (AMD EPYC).", "Our DFT code, r²SCAN single point with band energies (10 atoms, 36 k-points, bands at 86 k-points): 12 s on 16 vCPUs (AMD EPYC).", "Our DFT code, r²SCAN single point with band energies, 2 runs (10 atoms, 36 k-points): 12 s (bands at 22 k-points) and 22 s (bands at 29 k-points) on 4 vCPUs (AMD EPYC).", "Our DFT code, HSE06 single point with band energies (10 atoms, 72 k-points, bands at 3 k-points): 4.0 min on 16 vCPUs (Intel Xeon).", "Our DFT code, r²SCAN single point with band energies (10 atoms, 72 k-points, bands at 4 k-points): 11 s on 4 vCPUs (Intel Xeon 6975P-C).", "Our DFT code, r²SCAN DFPT Γ-point phonons, permittivity and Born charges with their ground state (10 atoms, 96 k-points, further k-points of its own for the field's response): 68 s on 16 vCPUs (AMD EPYC).", "pydefect, finite-size charge corrections, 20 runs: 2 to 3 s each on 4 vCPUs (AMD EPYC), summing to 47 s.", "Its runs, timed or not, include those on the perfect crystal, and the semilocal search for the defect's structures."]}}